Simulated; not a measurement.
{"formula": "CaP6N12H4", "space_group": "Cmce", "property": "Raman spectrum", "method": {"name": "harmonic modes at Γ, from force constants, Born charges and Raman tensors by perturbation theory in r²SCAN, with Placzek's formula for a powder's areas at 532 nm and 300 K, off resonance", "program": "The DFT code, with our own scripts for the modes, their symmetries and their areas", "known_error": "In our tests on 40 insulators, half of 110 measured Raman lines were met within 1.4%, and nine in ten within 7%; the line of largest area was the one that is measured strongest in 8 of 10 crystals (whose spectra we took from memory), and no efficiency was set against a measured one."}, "notes": ["Strongest means of largest area. Widths aren't calculated, and a narrow line may stand taller.", "Only a few kinds of bond are examined in naming a mode's motion, so it may also stretch others.", "The remaining notes are on the crystal's structure and ground state.", "The gap in r²SCAN is typically 20 to 30% too narrow, by our tests."], "structure": {"cell": {"a": 8.618, "b": 4.91, "c": 22.331}, "sites": [["Ca", "4a", 0, 0, 0], ["P", "8f", 0, 0.0816, 0.2869], ["P", "16g", 0.164, 0.0051, 0.5936], ["N", "8f", 0, 0.0998, 0.4311], ["N", "8f", 0, 0.0968, 0.7725], ["N", "16g", 0.1501, 0.009, 0.3307], ["N", "16g", 0.1946, 0.185, 0.0728], ["H", "16g", 0.2548, 0.001, 0.6904]], "relaxed_in": "r²SCAN", "starting_structure": "a calculated one from the Materials Project"}, "values": {"lines_allowed_by_symmetry": 66, "strongest_line_cm-1": 3407, "strongest_line_percent_of_area": 20, "strongest_line_efficiency_1e-9_per_cm_per_sr": 100, "total_efficiency_1e-9_per_cm_per_sr": 510, "lines": [{"frequency_cm-1": 57, "symmetry": "B1g", "area_percent_of_strongest": 1, "kinetic_energy_and_motion": "P 51%, N 47%"}, {"frequency_cm-1": 59, "symmetry": "Ag", "area_percent_of_strongest": 3, "kinetic_energy_and_motion": "P 51%, N 47%"}, {"frequency_cm-1": 105, "symmetry": "B3g", "area_percent_of_strongest": "<1", "kinetic_energy_and_motion": "P 53%, N 45%"}, {"frequency_cm-1": 115, "symmetry": "B2g", "area_percent_of_strongest": 23, "kinetic_energy_and_motion": "P 53%, N 46%"}, {"frequency_cm-1": 118, "symmetry": "B3g", "area_percent_of_strongest": 22, "kinetic_energy_and_motion": "P 53%, N 47%"}, {"frequency_cm-1": 152, "symmetry": "Ag", "area_percent_of_strongest": 13, "kinetic_energy_and_motion": "P 51%, N 47%"}, {"frequency_cm-1": 188, "symmetry": "Ag", "area_percent_of_strongest": 11, "kinetic_energy_and_motion": "N 53%, P 42%"}, {"frequency_cm-1": 198, "symmetry": "B1g", "area_percent_of_strongest": "<1", "kinetic_energy_and_motion": "N 54%, P 44%"}, {"frequency_cm-1": 200, "symmetry": "B2g", "area_percent_of_strongest": 4, "kinetic_energy_and_motion": "N 97%"}, {"frequency_cm-1": 266, "symmetry": "B1g", "area_percent_of_strongest": "<1", "kinetic_energy_and_motion": "N 91%; shifts NH groups"}, {"frequency_cm-1": 270, "symmetry": "B2g", "area_percent_of_strongest": "<1", "kinetic_energy_and_motion": "N 67%, P 27%"}, {"frequency_cm-1": 287, "symmetry": "B3g", "area_percent_of_strongest": 2, "kinetic_energy_and_motion": "N 62%, H 27%"}, {"frequency_cm-1": 339, "symmetry": "Ag", "area_percent_of_strongest": 21, "kinetic_energy_and_motion": "N 88%"}, {"frequency_cm-1": 341, "symmetry": "B3g", "area_percent_of_strongest": 2, "kinetic_energy_and_motion": "N 73%, P 18%"}, {"frequency_cm-1": 367, "symmetry": "B1g", "area_percent_of_strongest": 5, "kinetic_energy_and_motion": "N 76%, P 21%"}, {"frequency_cm-1": 369, "symmetry": "Ag", "area_percent_of_strongest": 8, "kinetic_energy_and_motion": "H 51%, N 32%, P 17%"}, {"frequency_cm-1": 371, "symmetry": "B2g", "area_percent_of_strongest": 1, "kinetic_energy_and_motion": "N 57%, P 37%"}, {"frequency_cm-1": 388, "symmetry": "B3g", "area_percent_of_strongest": 4, "kinetic_energy_and_motion": "H 54%, N 30%, P 16%; turns NH groups"}, {"frequency_cm-1": 403, "symmetry": "B2g", "area_percent_of_strongest": 7, "kinetic_energy_and_motion": "P 57%, N 41%"}, {"frequency_cm-1": 421, "symmetry": "Ag", "area_percent_of_strongest": "<1", "kinetic_energy_and_motion": "N 54%, H 33%"}, {"frequency_cm-1": 423, "symmetry": "B3g", "area_percent_of_strongest": "<1", "kinetic_energy_and_motion": "N 88%"}, {"frequency_cm-1": 428, "symmetry": "B1g", "area_percent_of_strongest": "<1", "kinetic_energy_and_motion": "P 49%, N 48%"}, {"frequency_cm-1": 430, "symmetry": "Ag", "area_percent_of_strongest": 46, "kinetic_energy_and_motion": "N 91%"}, {"frequency_cm-1": 445, "symmetry": "B1g", "area_percent_of_strongest": "<1", "kinetic_energy_and_motion": "N 66%, P 24%"}, {"frequency_cm-1": 448, "symmetry": "B2g", "area_percent_of_strongest": 4, "kinetic_energy_and_motion": "N 78%"}, {"frequency_cm-1": 455, "symmetry": "B3g", "area_percent_of_strongest": "<1", "kinetic_energy_and_motion": "N 77%, P 18%"}, {"frequency_cm-1": 501, "symmetry": "Ag", "area_percent_of_strongest": 52, "kinetic_energy_and_motion": "N 64%, P 34%"}, {"frequency_cm-1": 559, "symmetry": "B3g", "area_percent_of_strongest": "<1", "kinetic_energy_and_motion": "N 57%, P 42%"}, {"frequency_cm-1": 565, "symmetry": "Ag", "area_percent_of_strongest": 22, "kinetic_energy_and_motion": "N 57%, P 41%"}, {"frequency_cm-1": 580, "symmetry": "B1g", "area_percent_of_strongest": 3, "kinetic_energy_and_motion": "P 45%, N 40%, H 15%"}, {"frequency_cm-1": 584, "symmetry": "B2g", "area_percent_of_strongest": "<1", "kinetic_energy_and_motion": "P 47%, N 45%"}, {"frequency_cm-1": 613, "symmetry": "B3g", "area_percent_of_strongest": "<1", "kinetic_energy_and_motion": "N 50%, P 49%"}, {"frequency_cm-1": 660, "symmetry": "B1g", "area_percent_of_strongest": "<1", "kinetic_energy_and_motion": "H 64%, N 28%; turns NH groups"}, {"frequency_cm-1": 663, "symmetry": "Ag", "area_percent_of_strongest": 1, "kinetic_energy_and_motion": "P 51%, N 49%"}, {"frequency_cm-1": 683, "symmetry": "B2g", "area_percent_of_strongest": "<1", "kinetic_energy_and_motion": "H 66%, N 25%; turns NH groups"}, {"frequency_cm-1": 721, "symmetry": "B3g", "area_percent_of_strongest": "<1", "kinetic_energy_and_motion": "N 89%"}, {"frequency_cm-1": 729, "symmetry": "Ag", "area_percent_of_strongest": 57, "kinetic_energy_and_motion": "N 91%; shifts NH groups"}, {"frequency_cm-1": 775, "symmetry": "B2g", "area_percent_of_strongest": 2, "kinetic_energy_and_motion": "N 47%, P 39%; stretches P–N"}, {"frequency_cm-1": 776, "symmetry": "B1g", "area_percent_of_strongest": 2, "kinetic_energy_and_motion": "N 53%, P 40%; stretches P–N"}, {"frequency_cm-1": 820, "symmetry": "B3g", "area_percent_of_strongest": 3, "kinetic_energy_and_motion": "P 59%, N 40%; stretches P–N"}, {"frequency_cm-1": 837, "symmetry": "B3g", "area_percent_of_strongest": "<1", "kinetic_energy_and_motion": "N 57%, P 41%; stretches P–N"}, {"frequency_cm-1": 843, "symmetry": "B1g", "area_percent_of_strongest": "<1", "kinetic_energy_and_motion": "P 64%, N 36%; stretches P–N"}, {"frequency_cm-1": 843, "symmetry": "B2g", "area_percent_of_strongest": 3, "kinetic_energy_and_motion": "P 64%, N 35%; stretches P–N"}, {"frequency_cm-1": 850, "symmetry": "Ag", "area_percent_of_strongest": 20, "kinetic_energy_and_motion": "P 55%, N 44%; stretches P–N"}, {"frequency_cm-1": 879, "symmetry": "Ag", "area_percent_of_strongest": 4, "kinetic_energy_and_motion": "P 56%, N 40%; stretches P–N"}, {"frequency_cm-1": 880, "symmetry": "B3g", "area_percent_of_strongest": 2, "kinetic_energy_and_motion": "P 59%, N 38%; stretches P–N"}, {"frequency_cm-1": 910, "symmetry": "B1g", "area_percent_of_strongest": "<1", "kinetic_energy_and_motion": "N 63%, P 25%; shifts NH groups"}, {"frequency_cm-1": 913, "symmetry": "B2g", "area_percent_of_strongest": "<1", "kinetic_energy_and_motion": "N 64%, P 25%; shifts NH groups"}, {"frequency_cm-1": 1013, "symmetry": "B3g", "area_percent_of_strongest": "<1", "kinetic_energy_and_motion": "N 52%, P 26%, H 22%; shifts NH groups"}, {"frequency_cm-1": 1027, "symmetry": "Ag", "area_percent_of_strongest": 3, "kinetic_energy_and_motion": "N 53%, P 27%, H 21%; shifts NH groups"}, {"frequency_cm-1": 1090, "symmetry": "Ag", "area_percent_of_strongest": "<1", "kinetic_energy_and_motion": "N 81%, P 19%; stretches P–N"}, {"frequency_cm-1": 1090, "symmetry": "B3g", "area_percent_of_strongest": "<1", "kinetic_energy_and_motion": "N 81%, P 19%; stretches P–N"}, {"frequency_cm-1": 1107, "symmetry": "B1g", "area_percent_of_strongest": "<1", "kinetic_energy_and_motion": "N 79%, P 21%; stretches P–N"}, {"frequency_cm-1": 1107, "symmetry": "B2g", "area_percent_of_strongest": "<1", "kinetic_energy_and_motion": "N 79%, P 21%; stretches P–N"}, {"frequency_cm-1": 1137, "symmetry": "Ag", "area_percent_of_strongest": "<1", "kinetic_energy_and_motion": "N 82%, P 18%; stretches P–N"}, {"frequency_cm-1": 1162, "symmetry": "B1g", "area_percent_of_strongest": "<1", "kinetic_energy_and_motion": "N 96%; stretches P–N"}, {"frequency_cm-1": 1163, "symmetry": "B2g", "area_percent_of_strongest": "<1", "kinetic_energy_and_motion": "N 95%; stretches P–N"}, {"frequency_cm-1": 1249, "symmetry": "B3g", "area_percent_of_strongest": 2, "kinetic_energy_and_motion": "N 77%; stretches P–N"}, {"frequency_cm-1": 1294, "symmetry": "B1g", "area_percent_of_strongest": "<1", "kinetic_energy_and_motion": "H 82%, N 17%; turns NH groups"}, {"frequency_cm-1": 1318, "symmetry": "B2g", "area_percent_of_strongest": 1, "kinetic_energy_and_motion": "H 83%, N 16%; turns NH groups"}, {"frequency_cm-1": 1372, "symmetry": "Ag", "area_percent_of_strongest": 1, "kinetic_energy_and_motion": "H 74%, N 22%; turns NH groups"}, {"frequency_cm-1": 1384, "symmetry": "B3g", "area_percent_of_strongest": 3, "kinetic_energy_and_motion": "H 59%, N 31%; turns NH groups"}, {"frequency_cm-1": 3401, "symmetry": "B1g", "area_percent_of_strongest": 6, "kinetic_energy_and_motion": "H 93%; stretches N–H"}, {"frequency_cm-1": 3401, "symmetry": "B2g", "area_percent_of_strongest": 29, "kinetic_energy_and_motion": "H 93%; stretches N–H"}, {"frequency_cm-1": 3407, "symmetry": "Ag", "area_percent_of_strongest": 100, "kinetic_energy_and_motion": "H 93%; stretches N–H"}, {"frequency_cm-1": 3413, "symmetry": "B3g", "area_percent_of_strongest": "<1", "kinetic_energy_and_motion": "H 93%; stretches N–H"}], "optical_modes_by_where_symmetry_allows_them": {"Raman": "18Ag + 15B1g + 15B2g + 18B3g", "infrared": "19B1u + 19B2u + 15B3u", "neither Raman nor infrared": "16Au"}, "mean_electronic_permittivity": 3.7}, "ground_state": {"method": "r²SCAN", "program": "dft", "energy_above_hull_meV_per_atom": 0, "magnetic_order": "none"}, "notes_on_the_results": {"notes": ["In the vibration at 3407 cm⁻¹, with the largest move of an atom taken as 0.1 Å, the first-order changes of length include +0.11 Å for N–H (1.02 Å long).", "For the three strongest lines, the sites with at least 15% of the kinetic energy are: H (93%) in the Ag line at 3407 cm⁻¹; N3 (54%) and N1 (34%) in the Ag line at 729 cm⁻¹; N2 (41%) and P1 (31%) in the Ag line at 501 cm⁻¹. An element's sites are numbered in the structure's order.", "A separate calculation of its harmonic spectrum, by frozen waves, found no imaginary mode at its own wavevectors."]}, "run_times": {"this_property": ["r²SCAN DFPT Γ-point phonons, permittivity and Born charges with their ground state (46 atoms, 25 k-points, further k-points of its own for the field's response): 3.0 min on 16 vCPUs (Intel Xeon).", "r²SCAN DFPT Raman tensors and χ⁽²⁾ with their ground state (46 atoms, 16 k-points, further k-points of its own for the field's response): 3.6 min on 16 vCPUs (Intel Xeon).", "Together these used 1.8 vCPU-hours."]}}